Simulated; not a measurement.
{"formula": "SrInI3", "space_group": "Cmcm", "property": "refractive index and optical absorption", "method": {"name": "r²SCAN+rVV10 by independent particles, moved to HSE06's gap, without excitons, local fields, phonons or spin–orbit coupling", "program": "dft", "known_error": "In our tests on 54 crystals with direct gaps over 1.2 eV, it missed the refractive index measured below the gap by 3% on average, while Abbe numbers were about a quarter too high, and absorption near the edge was often only half the measured."}, "notes": ["If p, d or f levels of I form a band edge, spin–orbit coupling mixes them, which can brighten a weak or forbidden transition, though not one that parity forbids, and can shrink the spread between polarisations.", "The onsets share the error of HSE06's gap. In our tests on 31 oxides and halides of Zn, Cd, Ga, In, Ge, Sn or Sb, HSE06's gap was nearly always narrower than the measured one, by 0.55 eV on average.", "Coordinates of k are in the reciprocal axes of the conventional cell.", "The remaining notes are on the crystal's structure and ground state.", "The gap of a halide in r²SCAN+rVV10 is typically 25 to 35% too narrow, by our tests.", "With spin–orbit coupling a gap in r²SCAN+rVV10 is usually too narrow, so it needn't be nearer the real one than the gap without."], "caution": "Some of these results are doubtful; see the notes after them.", "values": {"refractive_index_at_long_wavelengths": 2.14, "electronic_permittivity": 4.58, "refractive_index_at_589_nm": 2.25, "refractive_index_at_589_nm_by_polarisation": {"along a": 2.29, "along b": 2.25, "along c": 2.22}, "birefringence_at_long_wavelengths": 0.06, "birefringence_at_589_nm": 0.069, "abbe_number": 14, "onset_of_direct_absorption_at_1_per_μm_eV": 3.77, "onset_above_band_gap_eV": 0.28, "onset_of_direct_absorption_at_10_per_μm_eV": 4.16, "direct_absorption_at_589_nm_per_μm": 0, "efficiency_of_an_ideal_solar_cell_0.5_μm_thick_by_direct_absorption_percent": 0.3}, "structure": {"cell": {"a": 4.707, "b": 15.04, "c": 11.833}, "sites": [["Sr", "4a", 0, 0, 0], ["In", "4c", 0, 0.2509, 0.25], ["I", "4c", 0, 0.9131, 0.25], ["I", "8f", 0, 0.3568, 0.5599]], "relaxed_in": "r²SCAN+rVV10", "starting_structure": "a calculated one from the Alexandria database"}, "ground_state": {"method": "r²SCAN+rVV10", "program": "dft", "energy_above_hull_meV_per_atom": 24, "magnetic_order": "none"}, "notes_on_the_results": {"notes": ["Every transition is moved up by 0.42 eV, which makes the least direct gap 3.71 eV, as in HSE06. The band gap in HSE06 is 3.49 eV, and without phonons nothing is absorbed between the two.", "The transition across r²SCAN+rVV10's least direct gap, at the zone-boundary point k = (0, 1, 0), is weak: its Kane energy 2|p|²/m is 0.91 eV, as a mean over polarisations (0.00 along a, 2.7 along b and 0.00 along c). The first transition at that point whose mean Kane energy is 1 eV or more lies 0.62 eV higher.", "Some polarisation reaches 1 per μm at 3.72 eV, and at 4.06 eV all of them do, a spread of 0.34 eV. By axis, it is first reached at 4.06 eV along a, 3.72 eV along b and 3.99 eV along c.", "Up to 11 eV, the mean ε₂, smoothed by 0.1 eV, has peaks of 11 at 5.2 eV and 4.7 at 8.3 eV.", "Spin–orbit coupling, which is left out, narrows the least direct gap by 0.14 eV, and may move the onsets by as much."]}, "run_times": {"this_property": ["HSE06 single point with band energies (10 atoms, 12 k-points, bands at 3 k-points): 29 s on 16 vCPUs (Intel Xeon).", "r²SCAN+rVV10 single point with independent-particle optics (10 atoms, 48 k-points, 24-point k-mesh for the optics, 154 bands, k·p interpolation between the k-points): 52 s on 4 vCPUs (AMD EPYC).", "r²SCAN+rVV10 single point with independent-particle optics (10 atoms, 48 k-points, 1 k-point for the optics, 37 empty bands): 19 s on 4 vCPUs (AMD EPYC).", "Together these used 12 vCPU-minutes."]}}